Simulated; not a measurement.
{"formula": "TlSnBr3", "space_group": "R3c", "property": "band gap", "method": {"name": "HSE06, without phonons or spin–orbit coupling, but for the values that name the coupling", "program": "dft", "known_error": "In our tests on 56 compounds of Tl, Pb or Bi, HSE06 without spin–orbit coupling missed the measured gap by 0.5 eV on average, and was usually too wide."}, "notes": ["HSE06's band edges were sought on its k-mesh, at points where the ground state's bands lie at or near their edges, and where its own levels pointed to a narrower gap. So a place that symmetry doesn't fix is usually taken from those bands, and is only rough.", "The change that spin–orbit coupling makes to the gap is from HSE06 made self-consistent with it.", "If this is a halide perovskite, its gap with the coupling is far too narrow: in our tests by 0.5 eV with germanium, and in static cubic cells by 1.1 to 2.1 with tin and 1.5 with lead.", "Coordinates of k are in the reciprocal axes of the conventional cell."], "caution": "The crystal's structure or ground state is in some doubt; see the notes after the results.", "structure": {"cell": {"a": 8.468, "c": 16.605}, "sites": [["Tl", "6a", 0, 0, 0], ["Sn", "6a", 0, 0, 0.2526], ["Br", "18b", 0.0861, 0.3933, 0.3197]], "relaxed_in": "r²SCAN+rVV10", "starting_structure": "a calculated one from the Alexandria database"}, "values": {"band_gap_eV": 3.37, "gap_type": "indirect", "valence_top_at": "Γ", "conduction_bottom_at": "near k = (0, 0.61, 0.52)", "least_direct_gap_eV": 3.58, "least_direct_gap_at": "Γ", "band_gap_with_spin_orbit_eV": 3.19, "least_direct_gap_with_spin_orbit_eV": 3.31}, "ground_state": {"method": "r²SCAN+rVV10", "program": "dft", "energy_above_hull_meV_per_atom": 44, "band_gap_eV": 2.96, "band_gap_with_spin_orbit_eV": 2.77, "magnetic_order": "none"}, "notes_on_the_results": {"notes": ["The remaining notes are on the crystal's structure and ground state.", "The crystal's relaxation moved far from the starting structure.", "Another structure of this formula, one built by analogy with a form of TlSnI₃, in space group Cmcm, lies 26 meV per atom below the crystal."]}, "run_times": {"this_property": ["HSE06 single point with band energies, 2 runs (10 atoms): 11 s (16 k-points, bands at 3 k-points) and 58 s (3×3×3 k-mesh, bands at 5 k-points) on 16 vCPUs.", "HSE06+SOC single point with band energies (10 atoms, 16 k-points, bands at 3 k-points): 96 s on 16 vCPUs (AMD EPYC).", "Together these used 44 vCPU-minutes."]}}